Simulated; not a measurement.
{"formula": "Ag2Au6Si", "space_group": "P-62m", "property": "relaxed structure and formation energy", "method": {"name": "r²SCAN", "program": "dft", "known_error": "On alloys and other crystals with few anions or none in our tests, it missed measured formation enthalpies by 0.05 eV per atom and volumes by 1.5% on average. Its competing phases and elements may have used any of our builds. Put on one zero, their energies agreed within 0.13 meV per atom in nine of ten, but about one magnetic run in fifty ended in another state."}, "notes": ["A learned potential took the relaxation's first steps, and DFT finished it. No distortion of lower symmetry was looked for, except any that an order of spins or orbitals brings, so the crystal may be unstable against one.", "The values with spin–orbit coupling rest on a further run, with no atom moved. All the others leave it out.", "The hull is built from a list of measured and predicted phases of these elements, in the same method. Most of those were relaxed by a learned potential and then loosely by DFT, which in a few left the potential's cell as it was.", "In our tests the cohesive energies of 22 transition metals missed by 0.4 eV per atom on average, and a compound carries its elements' errors in proportion.", "The states at the Fermi level are averaged over about 0.1 eV.", "A label such as Au1 counts that element's sites, in the structure's order.", "The formation energy is relative to fcc Ag, fcc Au and diamond Si.", "Our list of phases has no other structure of this formula, so none was compared."], "values": {"formation_energy_eV_per_atom": 0.024, "energy_above_hull_meV_per_atom": 77, "cohesive_energy_eV_per_atom": 3.41, "band_gap_eV": 0.0, "states_at_fermi_level_per_eV_per_atom": 0.23, "unenhanced_sommerfeld_coefficient_mJ_per_K2_per_mol_of_atoms": 0.54, "density_g_per_cm3": 15.13, "volume_Å3_per_atom": 17.38, "magnetic_order": "none", "formation_energy_with_spin_orbit_eV_per_atom": 0.025, "band_gap_with_spin_orbit_eV": 0.0, "states_at_fermi_level_with_spin_orbit_per_eV_per_atom": 0.24, "dimensions_of_bonding": 3, "is_polar": false, "nearest_neighbours_Å": {"Au–Si": 2.58, "Ag–Au": 2.83}, "neighbours": {"Ag": "9 Au (6 at 2.83 and 3 at 2.95 Å) and 2 Ag at 2.83 Å", "Au1": "2 Si at 2.58 Å, 8 Au (2 at 2.83, 2 at 3.02 and 4 at 3.14 Å) and 2 Ag at 2.95 Å [anticuboctahedron]", "Au2": "4 Ag at 2.83 Å, 8 Au (2 at 2.83, 2 at 3.02 and 4 at 3.14 Å) and 1 Si at 3.16 Å", "Si": "9 Au (6 at 2.58 and 3 at 3.16 Å) and 2 Si at 2.83 Å"}, "lowest_mixture_of_other_formulas": [{"formula": "AgAu3", "space_group": "Pm-3m", "share_of_atoms": 0.889, "formation_energy_eV_per_atom": -0.06, "structure_is_from": "the Materials Project"}, {"formula": "Si", "share_of_atoms": 0.111}], "energy_above_that_mixture_meV_per_atom": 77}, "structure": {"cell": {"a": 7.989, "c": 2.831}, "sites": [["Ag", "2c", "1/3", "2/3", 0], ["Au", "3f", 0.2697, 0, 0], ["Au", "3g", 0.6039, 0, 0.5], ["Si", "1b", 0, 0, 0.5]], "relaxed_in": "r²SCAN", "before_relaxation": {"source": "a calculated one from the Alexandria database", "space_group": "P-62m", "cell": {"a": 7.853, "c": 2.974}, "sites": [["Ag", "2c", "1/3", "2/3", 0], ["Au", "3f", 0.2768, 0, 0], ["Au", "3g", 0.6244, 0, 0.5], ["Si", "1b", 0, 0, 0.5]]}}, "notes_on_the_results": {"notes": ["No lower state came from starting with parallel spins."]}, "run_times": {"relaxation_and_ground_state": ["The learned potential PET-MAD, first guess at the structure, which DFT may not use (9 atoms): 19 s on 4 vCPUs (Intel Xeon).", "r²SCAN single point, 5 runs (9 atoms): from 11 s (72 k-points, spin-polarised) to 23 s (325 k-points, spin-polarised, light settings) on 4 vCPUs, summing to 81 s.", "r²SCAN relaxation (9 atoms, 325 k-points, 6 steps): 24 s on 4 vCPUs (AMD EPYC).", "r²SCAN relaxation (9 atoms, 833 k-points, 4 steps): 15 s on 16 vCPUs (Intel Xeon).", "r²SCAN single point with band energies (9 atoms, 350 k-points, bands at 164 k-points): 14 s on 16 vCPUs (AMD EPYC).", "r²SCAN single point with density of states (9 atoms, 160 k-points, 1,280-point k-mesh for the density of states): 19 s on 4 vCPUs (AMD EPYC).", "r²SCAN+SOC single point with density of states (9 atoms, 160 k-points, 1,280-point k-mesh for the density of states): 28 s on 16 vCPUs (AMD EPYC).", "Together these used 25 vCPU-minutes."]}}